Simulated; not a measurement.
{"material": "amorphous Ge₀.₆Sc₀.₄O₁.₈ on GaN", "family": "amorphous insulators on GaN and silicon carbide", "design": {"channel": "GaN", "host": "Ge", "guest": "Sc", "share": 0.4, "nitrogen": 0}, "what": "one cell of amorphous Ge₀.₆Sc₀.₄O₁.₈", "formula": "Sc16Ge24O72", "method": "Quenched from the melt with the learned potential PET-MAD, which also gave the vibrations, and relaxed with its cell in r²SCAN (our DFT code). The gap with vibrations is from one snapshot, so its difference from the gap at rest is noisy. A gap is at Γ. It passes over one filled level for every 20 anions, and up to as many empty ones that are spread over fewer than ten atoms. The optical permittivity is from r²SCAN in VASP.", "check_against_measurements": {"summary": "Barriers for holes were compared with 18 photoemission values from three groups, mostly of simple oxides on GaN. A change of insulator within one group's values was 0.63 eV off, against 1.03 eV for predicting no change, but among the metal oxides alone it was hardly better than predicting no change. Barriers for electrons failed the same check (1.6 eV off, no better than no change), and oxynitrides, the interface's own dipole and the other properties are unchecked.", "properties": {"barrier for holes": {"bar": "missed, with an error in a change of 0.63 eV, where 0.5 was allowed and predicting no change gives 1.03", "least_change_taken_as_resolved": "0.65 eV"}}, "failed": {"barrier for electrons": "an error in a change of 1.63 eV, against a bar of 0.50 and 1.60 for predicting no change"}}, "known_limit": "Against 12 measured cases on GaN and SiC, ten of this method's conduction edges were within about 0.8 eV, as often high as low. MgO's was about 3 eV too low, and that of an oxide of Al and Ti 1.5 eV too high. So a change in the barrier for electrons between insulators was no better than predicting none.", "caveats": ["By our own rule, a cell is partly crystallised if its cations' strongest Bragg peak is over half a perfect crystal's. Glassy ones have 0.15 to 0.4 of it, and some lie between.", "The hybrid's gaps of these glasses can miss those of real films by about 2 eV either way. Silica's is 9.9 eV against a measured 8.9 (Afanas'ev and Stesmans, 2000), and MgO's barriers on GaN are 2.3 eV for holes and 0.1 for electrons, against a measured 1.2 and 2.8 (Supardan and colleagues, 2019)."], "quench_ps": 15.0, "partly_crystallised": false, "density_g_cm3": 3.604, "optical_permittivity_zz": 3.03, "gap_ev": {"r2scan": 3.875, "hse06": 5.013, "dielectric_dependent_pbe0": 6.577, "dielectric_dependent_pbe0_with_vibrations": 6.043}, "cations": {"Ge": {"anions_around": 4.125, "median_bond_angstrom": 1.756}, "Sc": {"anions_around": 5.5, "median_bond_angstrom": 2.112}}, "largest_force_left_ev_angstrom": 0.054, "structure_from_learned_potential": {"lattice_angstrom": [[11.828, 0.0, 0.0], [0.0, 11.828, 0.0], [0.0, 0.0, 11.828]], "sites_fractional": [["O", 0.5196, 0.9567, 0.3936], ["O", 0.0313, 0.9983, 0.5453], ["O", 0.6777, 0.9087, 0.9717], ["O", 0.1238, 0.4177, 0.8267], ["Ge", 0.5574, 0.8264, 0.8829], ["Ge", 0.9957, 0.9236, 0.0386], ["Ge", 0.9136, 0.9156, 0.5635], ["Ge", 0.6687, 0.6448, 0.2413], ["O", 0.9796, 0.9024, 0.8915], ["O", 0.1625, 0.6871, 0.4921], ["O", 0.9277, 0.7149, 0.3179], ["Sc", 0.6408, 0.0791, 0.9116], ["O", 0.4535, 0.349, 0.7574], ["O", 0.2671, 0.8275, 0.0175], ["O", 0.9135, 0.2019, 0.4353], ["Sc", 0.1708, 0.0199, 0.6637], ["Ge", 0.0364, 0.791, 0.2585], ["O", 0.5147, 0.779, 0.0197], ["O", 0.6772, 0.4575, 0.8747], ["Ge", 0.6975, 0.4994, 0.4843], ["O", 0.0335, 0.7949, 0.1029], ["Ge", 0.2086, 0.3538, 0.0427], ["O", 0.6914, 0.9701, 0.2165], ["Ge", 0.5092, 0.4249, 0.6477], ["O", 0.8618, 0.9471, 0.096], ["O", 0.7597, 0.6112, 0.5639], ["Ge", 0.3876, 0.7901, 0.092], ["O", 0.4626, 0.5359, 0.9214], ["O", 0.5337, 0.3747, 0.3038], ["O", 0.0782, 0.0401, 0.0526], ["O", 0.16, 0.6649, 0.9009], ["O", 0.9373, 0.378, 0.2588], ["O", 0.4809, 0.1704, 0.9302], ["Ge", 0.452, 0.4507, 0.4035], ["O", 0.6342, 0.7601, 0.3387], ["O", 0.9501, 0.7689, 0.561], ["O", 0.7426, 0.7299, 0.1403], ["O", 0.2533, 0.1855, 0.7025], ["O", 0.2904, 0.5694, 0.7376], ["Ge", 0.9354, 0.0132, 0.804], ["Sc", 0.7032, 0.5932, 0.7408], ["Sc", 0.2647, 0.6561, 0.3702], ["O", 0.2574, 0.4903, 0.0454], ["Sc", 0.3606, 0.1803, 0.5524], ["O", 0.7587, 0.3694, 0.4416], ["O", 0.693, 0.1528, 0.0503], ["O", 0.2735, 0.9765, 0.7968], ["O", 0.3395, 0.0702, 0.0906], ["Sc", 0.5456, 0.3488, 0.8948], ["O", 0.0633, 0.3292, 0.0657], ["Sc", 0.3976, 0.0895, 0.7928], ["Ge", 0.4175, 0.6085, 0.8023], ["Sc", 0.2461, 0.8201, 0.8439], ["O", 0.2399, 0.0646, 0.5158], ["O", 0.3449, 0.6577, 0.1417], ["O", 0.243, 0.0225, 0.2815], ["O", 0.64, 0.7315, 0.8092], ["Sc", 0.1189, 0.0422, 0.3962], ["Ge", 0.5384, 0.2303, 0.3019], ["O", 0.7011, 0.1337, 0.5242], ["Sc", 0.1717, 0.6549, 0.0786], ["Ge", 0.7347, 0.8717, 0.1034], ["O", 0.1461, 0.8338, 0.6917], ["Ge", 0.0889, 0.7232, 0.6103], ["O", 0.4365, 0.8655, 0.2144], ["O", 0.2489, 0.2516, 0.9392], ["O", 0.8591, 0.9462, 0.6961], ["Sc", 0.6781, 0.0146, 0.4156], ["O", 0.6579, 0.2295, 0.8171], ["O", 0.8495, 0.4643, 0.0534], ["O", 0.6562, 0.4266, 0.6251], ["Sc", 0.1445, 0.2526, 0.8071], ["Ge", 0.1524, 0.5571, 0.7973], ["O", 0.0616, 0.6026, 0.6896], ["O", 0.1685, 0.7246, 0.2511], ["Ge", 0.7955, 0.2459, 0.5165], ["O", 0.5132, 0.5709, 0.6933], ["O", 0.8537, 0.2598, 0.6526], ["O", 0.5545, 0.5424, 0.4565], ["Ge", 0.9755, 0.437, 0.1274], ["Ge", 0.7422, 0.1103, 0.1771], ["Sc", 0.8202, 0.7196, 0.4377], ["Ge", 0.9526, 0.2368, 0.2963], ["Ge", 0.4034, 0.2061, 0.0604], ["Ge", 0.8012, 0.2387, 0.7886], ["O", 0.7511, 0.5763, 0.3463], ["O", 0.8241, 0.1006, 0.8515], ["O", 0.053, 0.5573, 0.1374], ["O", 0.4605, 0.1043, 0.6455], ["Ge", 0.497, 0.8175, 0.3492], ["O", 0.0327, 0.9243, 0.3157], ["O", 0.2794, 0.27, 0.1481], ["Sc", 0.4321, 0.5154, 0.0858], ["O", 0.4291, 0.368, 0.5308], ["O", 0.4371, 0.1671, 0.3874], ["O", 0.4093, 0.7572, 0.8211], ["O", 0.8521, 0.5733, 0.818], ["Ge", 0.8238, 0.4621, 0.9075], ["O", 0.3987, 0.741, 0.4172], ["O", 0.5616, 0.5733, 0.1802], ["O", 0.0889, 0.1813, 0.2939], ["O", 0.4623, 0.3485, 0.048], ["Sc", 0.182, 0.1157, 0.1531], ["O", 0.8848, 0.3295, 0.8681], ["O", 0.0481, 0.1022, 0.7684], ["Sc", 0.4012, 0.0345, 0.2589], ["O", 0.3293, 0.4994, 0.3489], ["O", 0.7984, 0.9001, 0.4687], ["O", 0.4998, 0.163, 0.1765], ["O", 0.8806, 0.1482, 0.2016], ["O", 0.5244, 0.9652, 0.8394], ["O", 0.6765, 0.1671, 0.3066]]}, "structure_after_r2scan": {"lattice_angstrom": [[12.095, 0.022, -0.113], [0.022, 11.628, 0.099], [-0.113, 0.099, 11.841]], "sites_fractional": [["O", 0.5227, 0.9581, 0.3905], ["O", 0.0339, 0.9986, 0.5425], ["O", 0.6725, 0.9095, 0.9768], ["O", 0.1232, 0.4172, 0.8415], ["Ge", 0.5504, 0.8255, 0.8852], ["Ge", 0.996, 0.9255, 0.0366], ["Ge", 0.919, 0.9141, 0.5585], ["Ge", 0.6687, 0.6458, 0.2421], ["O", 0.9817, 0.9022, 0.8901], ["O", 0.1696, 0.6899, 0.494], ["O", 0.9355, 0.7035, 0.3155], ["Sc", 0.6347, 0.0781, 0.9132], ["O", 0.4571, 0.3466, 0.7627], ["O", 0.2678, 0.8284, 0.0181], ["O", 0.909, 0.2031, 0.4339], ["Sc", 0.1699, 0.0218, 0.662], ["Ge", 0.039, 0.7842, 0.2562], ["O", 0.5102, 0.7785, 0.0222], ["O", 0.6769, 0.4584, 0.8789], ["Ge", 0.6949, 0.5006, 0.4878], ["O", 0.0373, 0.7954, 0.1017], ["Ge", 0.2096, 0.3561, 0.0367], ["O", 0.7006, 0.9734, 0.2162], ["Ge", 0.5106, 0.4231, 0.6524], ["O", 0.8648, 0.9471, 0.0909], ["O", 0.7596, 0.6123, 0.5652], ["Ge", 0.3871, 0.7916, 0.0933], ["O", 0.4661, 0.5347, 0.9231], ["O", 0.5295, 0.3755, 0.3039], ["O", 0.0754, 0.0448, 0.0515], ["O", 0.1619, 0.6683, 0.9001], ["O", 0.9471, 0.383, 0.2593], ["O", 0.4796, 0.1701, 0.9347], ["Ge", 0.4551, 0.4525, 0.405], ["O", 0.6304, 0.7631, 0.3331], ["O", 0.9592, 0.7654, 0.559], ["O", 0.7467, 0.7303, 0.1448], ["O", 0.2494, 0.1917, 0.6998], ["O", 0.2903, 0.5624, 0.7442], ["Ge", 0.9355, 0.0137, 0.8], ["Sc", 0.6994, 0.5967, 0.7416], ["Sc", 0.2672, 0.6567, 0.3728], ["O", 0.2615, 0.4931, 0.0404], ["Sc", 0.3564, 0.1833, 0.5499], ["O", 0.7472, 0.3663, 0.4442], ["O", 0.687, 0.1612, 0.0483], ["O", 0.2718, 0.982, 0.7978], ["O", 0.3344, 0.0707, 0.0928], ["Sc", 0.548, 0.3488, 0.9021], ["O", 0.07, 0.3249, 0.0682], ["Sc", 0.3934, 0.0973, 0.7949], ["Ge", 0.4164, 0.6064, 0.8032], ["Sc", 0.2473, 0.8227, 0.8449], ["O", 0.2387, 0.065, 0.5158], ["O", 0.3472, 0.6571, 0.1458], ["O", 0.2396, 0.0252, 0.2803], ["O", 0.6336, 0.7336, 0.812], ["Sc", 0.1206, 0.0373, 0.3941], ["Ge", 0.5348, 0.2286, 0.3039], ["O", 0.7056, 0.1204, 0.5184], ["Sc", 0.1768, 0.6553, 0.0778], ["Ge", 0.7402, 0.8743, 0.1041], ["O", 0.15, 0.8338, 0.6915], ["Ge", 0.0954, 0.7215, 0.6103], ["O", 0.4333, 0.8678, 0.2148], ["O", 0.2511, 0.2492, 0.9384], ["O", 0.8657, 0.945, 0.6894], ["Sc", 0.6821, 0.0039, 0.4065], ["O", 0.6557, 0.228, 0.8171], ["O", 0.8549, 0.4581, 0.0516], ["O", 0.6537, 0.4304, 0.6301], ["Sc", 0.1446, 0.2504, 0.807], ["Ge", 0.1559, 0.5561, 0.8024], ["O", 0.0684, 0.5975, 0.6893], ["O", 0.1697, 0.7188, 0.2506], ["Ge", 0.7918, 0.2392, 0.5136], ["O", 0.5075, 0.5719, 0.6932], ["O", 0.8456, 0.2538, 0.651], ["O", 0.5564, 0.546, 0.454], ["Ge", 0.9814, 0.4348, 0.1238], ["Ge", 0.7361, 0.1208, 0.177], ["Sc", 0.8339, 0.7121, 0.4369], ["Ge", 0.9497, 0.2377, 0.2965], ["Ge", 0.4012, 0.2059, 0.0621], ["Ge", 0.7953, 0.2363, 0.7871], ["O", 0.7499, 0.5767, 0.3495], ["O", 0.8238, 0.096, 0.849], ["O", 0.0562, 0.5574, 0.1259], ["O", 0.4542, 0.111, 0.6488], ["Ge", 0.4965, 0.8171, 0.3486], ["O", 0.035, 0.917, 0.3168], ["O", 0.2815, 0.274, 0.1466], ["Sc", 0.4342, 0.5163, 0.0875], ["O", 0.4335, 0.3688, 0.5333], ["O", 0.4327, 0.1689, 0.3875], ["O", 0.4067, 0.7569, 0.8231], ["O", 0.8455, 0.5771, 0.8178], ["Ge", 0.8213, 0.462, 0.9073], ["O", 0.4001, 0.7419, 0.418], ["O", 0.5651, 0.5734, 0.1782], ["O", 0.0813, 0.1771, 0.2922], ["O", 0.4632, 0.3483, 0.0515], ["Sc", 0.1785, 0.1221, 0.1514], ["O", 0.8788, 0.3297, 0.8627], ["O", 0.0471, 0.1034, 0.766], ["Sc", 0.395, 0.0361, 0.2611], ["O", 0.332, 0.4997, 0.3524], ["O", 0.8075, 0.893, 0.4619], ["O", 0.497, 0.1599, 0.1789], ["O", 0.8718, 0.1602, 0.198], ["O", 0.5186, 0.9668, 0.8412], ["O", 0.6721, 0.1695, 0.3066]]}, "run_times": ["r²SCAN and HSE06 on the channel's crystal in our DFT code (4 atoms): 11 s on 16 vCPUs (Intel Xeon).", "melt, quench and vibrations of the glass with PET-MAD, 6 runs (112 atoms): 1,187 to 1,273 s each on 4 vCPUs (Intel Xeon).", "r²SCAN relaxation of the glass in our DFT code, 6 runs (112 atoms): 120 to 561 s each on 16 vCPUs (AMD EPYC).", "levels of the glass in our DFT code, once with HSE06 and twice with dielectric-dependent PBE0, 6 runs (112 atoms): 342 to 912 s each on 16 vCPUs (AMD EPYC, Intel Xeon).", "melt and quench of the insulator on the channel with PET-MAD, 10 runs (289 atoms): 806 to 1,917 s each on 16 vCPUs (AMD EPYC, Intel Xeon).", "r²SCAN relaxation of the stack in our DFT code, 10 runs (379 atoms): 399 to 1,621 s each on 16 vCPUs (AMD EPYC, Intel Xeon)."]}